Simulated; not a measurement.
{"formula": "KTl2ReCl8", "space_group": "P2/m", "property": "magnetic ground state among collinear orders", "method": {"name": "r²SCAN+rVV10", "program": "dft", "known_error": "On oxides and halides that come out as metals without a U in our tests, it told rightly whether a magnet has a net moment or is an antiferromagnet in 25 of 44, and gave moments to 32 of 38 that have no magnetic order. Its competing phases and elements may have used any of our builds. Put on one zero, their energies agreed within 0.13 meV per atom in nine of ten, but about one magnetic run in fifty ended in another state."}, "notes": ["The moments are spins alone, and a site's is that within a sphere whose radius is about 0.4 of its atom's shortest bond. That holds only a third to three quarters of a 4d or 5d ion's spin.", "A label such as Cl1 counts that element's sites, in the structure's order.", "The values with spin–orbit coupling rest on a further run, with no atom moved and the spins started along c. All the others leave it out.", "The polarisation is averaged over about 0.1 eV.", "Without a U, r²SCAN+rVV10 can turn an insulating oxide or halide with moments into a metal.", "The magnetic orders were compared without spin–orbit coupling, which is strong on Re, and can change which is lowest.", "r²SCAN+rVV10 can give a metal moments that are too large, or that the real one lacks, and can choose the wrong order."], "caution": "Some of these results are doubtful; see the notes after them.", "structure": {"cell": {"a": 5.746, "b": 8.925, "c": 7.363, "beta": 114.29}, "sites": [["K", "1a", 0, 0, 0], ["Tl", "2k", 0, 0.2427, 0.5], ["Re", "1b", 0, 0.5, 0], ["Cl", "2m", 0.3076, 0, 0.728], ["Cl", "2n", 0.233, 0.5, 0.8096], ["Cl", "4o", 0.2617, 0.3127, 0.2101]], "relaxed_in": "r²SCAN+rVV10", "starting_structure": "a calculated one from the Alexandria database"}, "values": {"magnetic_order": "ferromagnetic", "kind_of_order_is_decided_in_this_method": true, "net_moment_μB_per_formula_unit": 2.0, "magnetisation_T": 0.068, "site_moments_μB": {"Tl": -0.04, "Re": 1.41, "Cl1": -0.07, "Cl3": 0.03}, "spin_polarisation_at_fermi_level_percent": 100, "whole_band_gap_of_the_insulating_spin_eV": 1.11, "with_spin_orbit": {"sizes_of_spin_moments_μB": {"Re": 1.35}, "net_spin_moment_μB_per_formula_unit": 1.95}, "without_it_on_the_same_k_points": {"sizes_of_spin_moments_μB": {"Re": 1.41}, "net_spin_moment_μB_per_formula_unit": 2.0}, "list_of_orders": [{"order": "parallel spins", "energy_meV_per_magnetic_atom": 0}, {"order": "spins opposed in none of the Re–Re pairs at 5.75 Å, none at 7.24 Å and half at 8.93 Å", "energy_meV_per_magnetic_atom": 7.0}, {"order": "spins opposed in none of the Re–Re pairs at 5.75 Å, none at 7.24 Å and all at 8.93 Å", "energy_meV_per_magnetic_atom": 17.0}, {"order": "spins opposed in all of the Re–Re pairs at 5.75 Å, all at 7.24 Å and none at 8.93 Å", "energy_meV_per_magnetic_atom": 21}]}, "ground_state": {"method": "r²SCAN+rVV10", "program": "dft", "energy_above_hull_meV_per_atom": 106}, "notes_on_the_results": {"notes": ["By their coarse meshes of k-points, the list's energies can be several meV off.", "The crystal's strongest bonds, judged by their lengths, formed layers before its relaxation, and now form a three-dimensional network.", "This is the lowest state found from 14 collinear starts. The list's distances and energies, per Re, are from rougher runs with fewer k-points, on the structure relaxed from parallel spins. With the two compared states relaxed and with the full k-points, the best other state of short period (spins opposed in none of the pairs at 5.75 Å, none at 7.24 Å and all at 8.93 Å) lies 15.0 meV per Re higher. An order that turns over less often, as with two layers up and two down, or unevenly, as with one spin in four, lies closer to parallel spins, at +7.0 meV per Re with the full k-points, but isn't counted as the best other state. The list leaves out further states, from +40 up.", "The ground state's Fermi level lies about 0.5 eV below a gap of about 0.4 eV, with 1 hole between them for every 12 atoms. It is a half-metal, with its gap in the minority spin."]}}